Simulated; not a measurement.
{"formula": "Y2ScTe3", "space_group": "Immm", "property": "electric field gradients and quadrupole couplings", "method": {"name": "r²SCAN+rVV10", "program": "dft", "known_error": "In our tests on 74 crystals, 83 quadrupole couplings of various elements lay typically 10% from the measured ones, and within 25% four times in five, though small ones can be far off."}, "notes": ["The gradients are for atoms at rest. Vzz is the tensor's principal value of largest size. A coupling is the size of eQVzz/h, for the isotope's tabulated quadrupole moment Q (Stone, IAEA, INDC(NDS)-0833, 2021). A site's number counts its element's sites in the structure's order.", "Spin–orbit coupling is left out, which can move the gradients at and beside Te. In our tests it moved some heavy elements' by next to nothing, and Bi's in Bi₂Se₃ by over half."], "caution": "Some of these results are doubtful; see the notes after them.", "structure": {"cell": {"a": 4.283, "b": 6.046, "c": 12.843}, "sites": [["Y", "4i", 0, 0, 0.3261], ["Sc", "2a", 0, 0, 0], ["Te", "2d", 0.5, 0, 0.5], ["Te", "4j", 0.5, 0, 0.1569]], "relaxed_in": "r²SCAN+rVV10", "starting_structure": "a calculated one from the Alexandria database"}, "values": {"sites": {"Y": {"Vzz_1e21_V_per_m2": -1.37, "asymmetry": 0.09}, "Sc": {"Vzz_1e21_V_per_m2": 1.02, "asymmetry": 0.19, "Vzz_axis": "along b (towards a neighbouring Te)", "isotope": "45Sc", "quadrupole_coupling_size_MHz": 5.45, "highest_NQR_line_MHz": 1.16}, "Te1": {"Vzz_1e21_V_per_m2": 2.48, "asymmetry": 0.79}, "Te2": {"Vzz_1e21_V_per_m2": -1.76, "asymmetry": 0.31}}}, "ground_state": {"method": "r²SCAN+rVV10", "program": "dft", "energy_above_hull_meV_per_atom": 56, "magnetic_order": "none"}, "notes_on_the_results": {"notes": ["At Y, Te1 and Te2, a coarser mesh of k-points may change the gradient by up to a quarter, or by 0.04 × 10²¹ V/m² where it is small."]}, "run_times": {"this_property": ["r²SCAN+rVV10 single point with electric field gradients, 2 runs (6 atoms): 10 s (1,125 k-points) and 17 s (2,560 k-points) on 16 vCPUs (AMD EPYC)."]}}